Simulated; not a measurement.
{"material": "amorphous Zr₅₀Ti₄₂La₈ oxide", "nominal_atomic_percent": {"La": 2.7, "O": 66.22, "Ti": 14.19, "Zr": 16.89}, "how_its_cells_were_made": "The learned potential PET-MAD-S 1.6 cooled 6 melts of about 99 atoms (starting temperature 3400 to 3800 K) at 75 to 240 K/ps, with its pressure corrected to DFT's, to 45% of their starting temperature, and then to 300 K in a few ps. VASP, in r²SCAN+rVV10 without spin, then relaxed each glass's atoms and volume at 0 K. Springs kept the hot anions from pairing. So fast a quench leaves more disorder than a real glass has, and the composition may really crystallise or unmix.", "cell": "Number 5 of 6. One cell's values scatter about the glass's.", "atoms_in_the_cell": {"La": 4, "O": 66, "Ti": 14, "Zr": 16}, "structure": {"method": "A learned potential's quench, last relaxed in r²SCAN+rVV10 by our DFT code.", "cubic_cell_side_angstrom": 10.609, "positions_angstrom": {"La": [[6.03, 0.1, 7.11], [9.02, 5.25, 7.37], [6.24, 1.38, 0.33], [8.43, 8.28, 1.2]], "O": [[0.2, 2.81, 0.79], [0.79, 4.55, 7.71], [5.5, 3.05, 4.25], [4.4, 6.49, 9.14], [9.58, 2.84, 9.03], [5.55, 3.7, 9.13], [10.44, 5.54, 4.42], [3.16, 4.45, 7.42], [3.37, 2.4, 5.86], [6.86, 8.55, 6.8], [3.5, 9.97, 6.73], [0.25, 2.79, 5.48], [6.64, 7.37, 10.45], [5.26, 0.29, 4.86], [0.12, 0.27, 9.9], [7.25, 2.2, 2.97], [0.32, 5.12, 10.16], [4.36, 1.36, 8.3], [2.71, 4.2, 10.03], [7.35, 9.66, 4.3], [9.93, 9.8, 4.76], [8.51, 1.32, 5.19], [10.25, 1.63, 3.05], [1.15, 9.9, 7.42], [5.59, 9.2, 9.11], [7.0, 10.21, 1.92], [2.12, 4.36, 4.73], [6.73, 5.44, 3.04], [0.79, 7.76, 2.52], [5.42, 4.83, 6.16], [1.44, 1.98, 7.74], [1.4, 7.46, 8.03], [3.68, 7.22, 6.68], [4.61, 2.87, 1.37], [8.73, 1.28, 0.56], [9.37, 0.13, 7.61], [10.58, 8.04, 10.44], [5.51, 7.63, 4.32], [6.5, 2.37, 6.63], [4.93, 5.72, 0.99], [8.73, 7.44, 3.53], [8.3, 4.1, 5.22], [3.28, 9.54, 3.81], [9.87, 9.99, 2.09], [1.63, 0.27, 1.91], [1.5, 0.37, 4.96], [1.16, 5.27, 2.19], [5.04, 8.12, 1.84], [4.35, 4.65, 3.08], [2.43, 1.61, 10.35], [2.27, 3.13, 2.42], [6.76, 6.36, 8.06], [9.35, 6.14, 1.25], [2.46, 6.67, 0.24], [3.03, 9.33, 9.73], [4.46, 0.17, 1.49], [7.23, 1.12, 8.94], [8.42, 9.14, 9.46], [1.42, 7.96, 5.04], [9.19, 4.13, 2.68], [7.06, 3.83, 0.83], [7.78, 6.42, 5.53], [8.25, 5.12, 9.58], [3.48, 1.48, 3.5], [9.41, 7.75, 7.24], [3.15, 6.64, 3.15]], "Ti": [[3.4, 0.29, 5.0], [8.99, 1.12, 9.23], [3.16, 1.42, 1.54], [1.4, 6.51, 3.74], [1.74, 3.52, 6.45], [7.05, 8.15, 8.77], [6.02, 3.74, 2.48], [2.31, 8.38, 6.62], [5.0, 6.54, 2.91], [0.53, 6.57, 0.73], [7.24, 2.7, 5.01], [0.0, 0.89, 1.08], [8.57, 5.62, 3.85], [3.6, 3.2, 4.1]], "Zr": [[4.82, 3.26, 7.38], [6.25, 5.32, 9.96], [8.45, 0.53, 3.23], [1.0, 9.62, 3.44], [9.14, 4.19, 0.56], [5.67, 6.7, 6.27], [2.66, 0.34, 8.63], [2.51, 5.88, 8.72], [0.38, 3.53, 3.42], [10.38, 8.9, 8.6], [10.45, 0.83, 6.04], [4.37, 8.03, 10.45], [3.07, 4.81, 1.34], [1.06, 3.1, 9.51], [5.47, 9.62, 3.25], [8.46, 8.35, 5.38]]}}, "density": {"method": "The volume that VASP's r²SCAN+rVV10 gave after the learned potential's quench.", "known_error": "It was 4% from the measured density (root mean square) in 45 oxide glasses and dense films.", "g_per_cm3": 5.2}, "thermal_conductivity": {"method": "Calculated by the harmonic theory of Allen and Feldman, in r²SCAN+rVV10 without spin, by our plane-wave PAW DFT code. That relaxed the cell's atoms again at its volume, to 0.003 eV/Å, and found its force constants by perturbation theory, at 500 eV and Γ. They were interpolated to 4×4×4 wavevectors, with the long-ranged forces of the Born charges. A mode's diffusivity sums its couplings to the others by the heat flux, and we gave that sum's delta function a Gaussian's standard deviation of 1.2 meV, which is four spacings of the lower half of the modes. The modes have Bose–Einstein statistics, and the structure is frozen at every temperature. Anharmonicity, the long free paths of sound waves, any electrons' heat and a film's interfaces are left out.", "known_error": "It usually reads low, and it failed its check on films. For about 55 bulk oxide glasses at room temperature, it gave a median 0.8 of the measured value, and 0.65 to 1.1 for eight in ten. About a quarter of those were measured as diffusivities, which we multiplied by our own heat capacities. For 19 oxide and nitride films the median was 0.8 too, but that range was 0.5 to 1.6, and it predicted the changes between one laboratory's films no better than assuming none. In–Zn and In–Ga–Zn oxides read 0.45 to 0.75, and no oxide of Hf or Zr could be checked. Other temperatures are nearly unchecked, and the cold values can be much lower still, as Si₃N₄'s was at 100 K.", "at_300_k_w_per_m_k": 1.05, "along_x_y_and_z_at_300_k_w_per_m_k": [1.1, 1.01, 1.05], "by_temperature_w_per_m_k": {"100 K": 0.475, "150 K": 0.696, "200 K": 0.858, "250 K": 0.973, "300 K": 1.05, "400 K": 1.15, "500 K": 1.21, "600 K": 1.24}}, "dielectric_response": {"method": "Perturbation theory in r²SCAN+rVV10 by our DFT code, on a shifted 2×2×2 mesh, with the ions' part from the harmonic modes at Γ. One soft mode can dominate that part in a cell.", "known_error": "These weren't themselves checked against measurements. In 356 oxide cells both constants were a median 2% above those of a method in VASP, whose static constant erred by about 25% against measured oxides. That one was 1.6 to 1.8 times too high for five of nine films with much La or Zr, and only 0.4 to 0.6 of the four highest measured constants, those of Nb₂O₅, SrTa₂O₆, LaLuO₃ and a bismuth borate.", "electronic_dielectric_constant": 5.14, "static_dielectric_constant": 29.0, "mean_born_charges_e": {"La": 4.53, "O": -2.63, "Ti": 5.0, "Zr": 5.33}}, "notes_on_the_results": {"remarks": ["1 of the 6 melts showed Bragg peaks at first, and ended amorphous only when cooled again, faster."]}, "run_times": ["r²SCAN+rVV10 relaxation, perturbation theory with a field and Allen–Feldman sums in our DFT code (100 atoms): 619 s on 16 vCPUs (AMD EPYC)."]}